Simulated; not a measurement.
{"formula": "PtP4F12", "space_group": "I-43m", "property": "relaxed structure and formation energy", "method": {"name": "r²SCAN+rVV10", "program": "dft", "known_error": "On crystals of molecules or chains in our tests, it missed measured formation enthalpies by 0.07 eV per atom and volumes by 3% on average; but in 131 F-rich crystals, r²SCAN+rVV10, mostly without a U, made every volume smaller than the measured one, by 6% on average. Its competing phases and elements may have used any of our builds. Put on one zero, their energies agreed within 0.13 meV per atom in nine of ten, but about one magnetic run in fifty ended in another state."}, "notes": ["A learned potential took the relaxation's first steps, and DFT finished it. No distortion of lower symmetry was looked for, except any that an order of spins or orbitals brings, so the crystal may be unstable against one.", "The values with spin–orbit coupling rest on a further run, with no atom moved. All the others leave it out.", "The hull is built from a list of measured and predicted phases of these elements, in the same method. Most of those were relaxed by a learned potential and then loosely by DFT, which in a few left the potential's cell as it was.", "In our tests the cohesive energies of 22 transition metals missed by 0.4 eV per atom on average, and a compound carries its elements' errors in proportion.", "The cohesive energy is relative to free atoms, and not to free molecules.", "The formation energy is relative to fcc Pt, black P (measured enthalpies usually start from red P or else from white P, which lies higher) and F₂ molecules.", "Our list of phases has no other structure of this formula, so none was compared.", "In a crystal of molecules, the gap in r²SCAN+rVV10 was typically 35 to 45% narrower than by G₀W₀ in our tests."], "values": {"formation_energy_eV_per_atom": -2.491, "energy_above_hull_meV_per_atom": 18, "cohesive_energy_eV_per_atom": 4.31, "band_gap_eV": 5.53, "gap_is_direct": true, "least_direct_gap_eV": 5.53, "density_g_per_cm3": 3.51, "volume_Å3_per_atom": 15.2, "magnetic_order": "none", "formation_energy_with_spin_orbit_eV_per_atom": -2.491, "band_gap_with_spin_orbit_eV": 5.46, "least_direct_gap_with_spin_orbit_eV": 5.47, "dimensions_of_bonding": 0, "is_polar": false, "nearest_neighbours_Å": {"P–F": 1.56, "Pt–P": 2.22}, "neighbours": {"Pt": "4 P at 2.22 Å [PtP₄ tetrahedron]", "P": "3 F at 1.56 Å and 1 Pt at 2.22 Å", "F": "1 P at 1.56 Å"}, "lowest_mixture_of_other_formulas": [{"formula": "PF5", "space_group": "P6_3/mmc", "share_of_atoms": 0.847, "formation_energy_eV_per_atom": -2.827, "structure_is_from": "the Materials Project"}, {"formula": "PtP2", "space_group": "Pa-3", "share_of_atoms": 0.132, "formation_energy_eV_per_atom": -0.797, "structure_is_from": "the Materials Project"}, {"formula": "Pt5P2", "space_group": "C2/c", "share_of_atoms": 0.021, "formation_energy_eV_per_atom": -0.434, "structure_is_from": "the Materials Project"}], "energy_above_that_mixture_meV_per_atom": 18}, "structure": {"cell": {"a": 8.026}, "sites": [["Pt", "2a", 0, 0, 0], ["P", "8c", 0.1598, 0.1598, 0.1598], ["F", "24g", 0.1457, 0.1457, 0.353]], "relaxed_in": "r²SCAN+rVV10", "before_relaxation": {"source": "a calculated one from the Materials Project", "space_group": "I-43m", "cell": {"a": 8.151}, "sites": [["Pt", "2a", 0, 0, 0], ["P", "8c", 0.1576, 0.1576, 0.1576], ["F", "24g", 0.1439, 0.1439, 0.3481]]}}, "notes_on_the_results": {"notes": ["The strongest bonds, judged by their lengths, form separate PtP₄F₁₂ groups, and the shortest contact between those is F–F at 2.88 Å.", "No moments survive from a start with parallel spins.", "The band gap is direct, at N."]}, "run_times": {"relaxation_and_ground_state": ["r²SCAN+rVV10 single point, 2 runs (17 atoms): 7 s (3×3×3 k-mesh) and 16 s (32 k-points, spin-polarised) on 4 vCPUs.", "r²SCAN+rVV10 relaxation, 2 runs (17 atoms): 19 s (6×6×6 k-mesh, 2 steps) and 24 s (32 k-points, 7 steps) on 4 vCPUs (Intel Xeon 6975P-C).", "r²SCAN+rVV10 single point with band energies, 2 runs (17 atoms, 32 k-points): 11 s (bands at 11 k-points) and 14 s (bands at 19 k-points) on 4 vCPUs (AMD EPYC).", "r²SCAN+rVV10+SOC single point with band energies (17 atoms, 3×3×3 k-mesh, bands at 9 k-points): 11 s on 16 vCPUs (AMD EPYC).", "Together these used 9.0 vCPU-minutes."]}}